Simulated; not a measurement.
{"material": "amorphous Al₄₆La₂₄Y₁₉B₁₁ oxynitride with 41% N", "family": "silicate glasses and oxynitrides", "design": {"base": "Al", "second": "B", "second_percent": 11, "third": "Y", "third_percent": 19, "fourth": "La", "fourth_percent": 24, "nitrogen": 41}, "nominal_atomic_percent": {"Al": 20.49, "B": 4.9, "La": 10.69, "N": 22.74, "O": 32.72, "Y": 8.46}, "method": "One cell of this glass, which learned potentials quenched from the melt and DFT then relaxed. One cell's values scatter about the glass's. Springs kept the hot anions from pairing. So fast a quench leaves more disorder than a real glass has, and the composition may really crystallise or unmix. VASP then calculated the cells in r²SCAN+rVV10 at one k-point, without spin. A cell counts as relaxed if no force is over 0.15 eV/Å. A learned potential proposes how the ions follow a strain or a field, and directions in which it slides are pinned. That can leave one cell's modulus a fifth too high. The moduli are Voigt's averages, an upper bound. Neighbours are counted within 1.32 times the cation's usual distance to its three nearest anions, and their means are over the cations. The mean bond length averages each kind of bond's median. The formation energy is from the elements' crystals and molecules, whose runs had their own cutoff and k-meshes, with no correction. The electrons' responses are plain r²SCAN's. The spectrum is of independent electrons on a finer mesh, with the empty bands raised by HSE06's shift. Tauc's line is fitted where α is 30,000 to 200,000 per cm, and no gap is given where it ends well below the cells' lowest transitions. The index is at 633 nm, from ε∞ in a finite field, with that spectrum's dispersion.", "check_against_measurements": {"summary": "Against measurements on dense films and bulk glasses of oxides and oxynitrides, this method's mean error, and its root-mean-square error in a change, were: density 1% low and 5% (45 cases); Young's modulus 18% low and 21% (29 cases); index 1% high and 3% (34 cases); dielectric constant κ 3% low and 37% (76 cases); Tauc gap 13% low and 23% (31 cases, and 1 with no value). Over amorphous materials of all sorts, they were 1% high and 2% for 50 bond lengths, and 1% high and 13% for 53 coordination numbers. No formation energy or thermal conductivity was compared.", "properties": {"density": {"bar": "met", "least_change_taken_as_resolved": "12%"}, "Young's modulus": {"bar": "missed, with an error in a change of 21% (23% among films), against a bar of 11% and 64% for predicting no change", "least_change_taken_as_resolved": "26%"}, "refractive index": {"bar": "missed, with an error in a change of 4.1% among films, against a bar of 3.5% and 19% for predicting no change", "least_change_taken_as_resolved": "7%"}, "dielectric constant κ": {"bar": "missed, with an error in a change of 37% (45% among films), against a bar of 15% and 90% for predicting no change", "least_change_taken_as_resolved": "57%"}, "Tauc gap": {"bar": "missed, with an error in a change of 23%, against a bar of 9% and 39% for predicting no change", "least_change_taken_as_resolved": "26%"}, "mean bond length": {"bar": "missed, with an error in a change of 2.7% among films, against a bar of 2% and 22% for predicting no change", "least_change_taken_as_resolved": "4%"}, "mean coordination number": {"bar": "missed, with an error in a change of 13% (15% among films), against a bar of 10% and 69% for predicting no change", "least_change_taken_as_resolved": "17%"}}}, "caution": "Some of these results are doubtful; see the notes after them.", "atoms_in_the_cell": {"Al": 21, "B": 5, "La": 11, "N": 23, "O": 33, "Y": 8}, "density_g_per_cm3": 4.492, "youngs_modulus_gpa": 126.214, "mean_coordination": 4.978, "mean_bond_length_angstrom": 2.162, "formation_energy_ev_per_atom": -2.56, "bulk_modulus_gpa": 112.85, "shear_modulus_gpa": 48.042, "failures": [], "structure_from_the_learned_potential": {"cubic_cell_side_angstrom": 11.127, "positions_angstrom": {"Al": [[3.548, 5.219, 2.459], [4.69, 1.56, 1.382], [1.783, 0.307, 2.281], [7.764, 8.803, 6.735], [7.833, 1.844, 0.614], [2.686, 10.225, 7.378], [8.286, 10.435, 10.121], [7.166, 6.351, 6.866], [2.159, 8.246, 3.854], [10.862, 1.062, 10.938], [4.305, 3.036, 3.791], [4.218, 7.978, 6.578], [3.953, 0.24, 9.855], [1.369, 6.423, 1.687], [7.337, 9.226, 3.52], [6.899, 1.078, 3.463], [10.095, 1.953, 2.72], [5.752, 4.166, 1.096], [6.998, 0.497, 8.277], [10.695, 3.077, 8.032], [5.985, 10.257, 1.032]], "B": [[0.914, 4.849, 9.384], [0.862, 8.753, 5.9], [4.852, 6.017, 0.138], [10.881, 4.434, 3.994], [1.568, 1.405, 8.544]], "La": [[6.924, 3.444, 9.134], [5.535, 6.653, 4.192], [9.549, 6.874, 4.608], [10.589, 10.184, 8.159], [8.405, 3.083, 5.745], [2.141, 4.604, 6.132], [1.889, 7.624, 9.274], [10.354, 8.33, 0.672], [2.418, 3.199, 11.089], [4.65, 1.784, 6.706], [9.319, 6.165, 8.948]], "N": [[0.383, 0.869, 3.346], [6.454, 0.879, 1.615], [7.372, 3.62, 0.572], [4.745, 7.18, 10.486], [1.317, 8.987, 7.118], [2.768, 6.89, 2.858], [7.047, 1.879, 7.166], [8.806, 6.587, 0.142], [1.575, 7.726, 0.374], [9.671, 1.944, 0.914], [10.048, 3.746, 3.206], [5.666, 9.034, 2.411], [6.824, 5.689, 8.513], [8.812, 7.268, 6.884], [4.388, 3.287, 1.962], [0.294, 1.752, 9.205], [6.05, 7.898, 6.536], [0.48, 8.508, 4.644], [0.357, 5.256, 4.835], [7.877, 9.97, 8.302], [4.533, 10.083, 10.997], [2.359, 0.187, 8.825], [5.209, 5.942, 1.583]], "O": [[9.076, 3.72, 8.266], [3.008, 2.618, 4.93], [3.098, 11.067, 5.885], [7.539, 7.309, 3.317], [7.235, 9.424, 11.09], [0.104, 4.656, 10.462], [2.36, 9.715, 2.782], [9.984, 10.621, 10.514], [4.183, 1.718, 10.804], [3.817, 8.982, 7.983], [6.443, 10.716, 4.26], [3.613, 8.464, 4.979], [7.24, 5.309, 5.421], [8.818, 9.484, 2.502], [10.767, 11.044, 6.101], [10.782, 8.107, 9.366], [8.65, 1.33, 3.746], [2.015, 2.255, 7.529], [7.613, 0.969, 10.05], [5.266, 0.132, 8.573], [8.342, 9.253, 5.109], [0.422, 4.732, 8.093], [10.786, 6.404, 2.096], [5.789, 2.215, 4.315], [3.536, 0.803, 2.53], [4.662, 3.584, 7.966], [1.32, 0.904, 0.662], [4.773, 4.687, 10.718], [10.723, 2.726, 6.303], [3.439, 6.437, 6.952], [4.11, 4.794, 4.133], [2.257, 5.14, 9.503], [2.081, 4.778, 1.521]], "Y": [[9.602, 4.62, 1.022], [5.645, 8.944, 9.301], [1.151, 1.375, 5.466], [7.05, 7.391, 1.126], [4.306, 10.387, 3.999], [10.011, 10.438, 4.161], [3.629, 8.385, 1.163], [4.596, 5.576, 8.633]]}}, "structure_relaxed_by_dft": {"cubic_cell_side_angstrom": 11.111, "positions_angstrom": {"Al": [[3.55, 5.188, 2.454], [4.686, 1.561, 1.373], [1.783, 0.302, 2.263], [7.74, 8.792, 6.72], [7.819, 1.852, 0.617], [2.682, 10.211, 7.372], [8.265, 10.426, 10.115], [7.165, 6.342, 6.848], [2.171, 8.236, 3.85], [10.844, 1.063, 10.917], [4.294, 3.026, 3.78], [4.203, 7.974, 6.566], [3.939, 0.245, 9.842], [1.37, 6.411, 1.722], [7.341, 9.201, 3.502], [6.892, 1.059, 3.457], [10.073, 1.948, 2.717], [5.732, 4.162, 1.078], [6.985, 0.492, 8.261], [10.67, 3.063, 8.014], [5.973, 10.236, 1.034]], "B": [[0.913, 4.837, 9.365], [0.863, 8.749, 5.892], [4.828, 6.018, 0.131], [10.862, 4.416, 4.013], [1.556, 1.407, 8.537]], "La": [[6.901, 3.439, 9.112], [5.5, 6.672, 4.16], [9.534, 6.862, 4.599], [10.543, 10.133, 8.143], [8.394, 3.091, 5.721], [2.138, 4.59, 6.15], [1.9, 7.621, 9.286], [10.341, 8.319, 0.679], [2.418, 3.201, 11.073], [4.63, 1.792, 6.7], [9.301, 6.147, 8.935]], "N": [[0.383, 0.866, 3.335], [6.443, 0.877, 1.615], [7.357, 3.625, 0.562], [4.721, 7.186, 10.465], [1.324, 8.959, 7.116], [2.79, 6.871, 2.867], [7.024, 1.869, 7.145], [8.813, 6.584, 0.141], [1.567, 7.709, 0.397], [9.657, 1.945, 0.914], [10.023, 3.73, 3.227], [5.666, 9.008, 2.41], [6.823, 5.687, 8.499], [8.8, 7.274, 6.886], [4.368, 3.292, 1.951], [0.284, 1.756, 9.196], [6.036, 7.883, 6.542], [0.49, 8.508, 4.628], [0.349, 5.24, 4.859], [7.855, 9.946, 8.303], [4.523, 10.071, 10.986], [2.353, 0.194, 8.812], [5.196, 5.934, 1.571]], "O": [[9.052, 3.709, 8.241], [3.0, 2.621, 4.922], [3.1, 11.051, 5.88], [7.529, 7.291, 3.297], [7.219, 9.405, 11.073], [0.109, 4.645, 10.448], [2.363, 9.707, 2.784], [9.961, 10.605, 10.514], [4.19, 1.728, 10.777], [3.808, 8.967, 7.976], [6.453, 10.675, 4.248], [3.628, 8.463, 4.962], [7.26, 5.301, 5.406], [8.828, 9.464, 2.493], [10.762, 11.017, 6.102], [10.775, 8.082, 9.366], [8.632, 1.325, 3.736], [2.002, 2.26, 7.512], [7.592, 0.971, 10.038], [5.255, 0.128, 8.562], [8.335, 9.225, 5.095], [0.411, 4.715, 8.08], [10.776, 6.402, 2.135], [5.755, 2.169, 4.299], [3.528, 0.811, 2.514], [4.636, 3.599, 7.948], [1.323, 0.897, 0.646], [4.768, 4.684, 10.682], [10.695, 2.71, 6.286], [3.432, 6.429, 6.918], [4.13, 4.777, 4.129], [2.257, 5.133, 9.476], [2.064, 4.766, 1.539]], "Y": [[9.602, 4.628, 1.035], [5.649, 8.937, 9.275], [1.15, 1.377, 5.451], [7.037, 7.367, 1.103], [4.305, 10.399, 3.987], [10.003, 10.418, 4.158], [3.621, 8.378, 1.161], [4.603, 5.594, 8.606]]}}, "notes_on_the_results": {"known_limit": "Over the 6 cells of amorphous Al₄₆La₂₄Y₁₉B₁₁ oxynitride with 41% N, 9 of the 30 B atoms have only two neighbours. The learned potential's fast quench often leaves such atoms, so boron's coordination here, and the properties that depend on it, needn't be a real glass's."}, "run_times": ["melt and quench on the learned potential PET-MAD-S 1.6 (with VASP's single points, to correct its pressure), 6 runs (101 atoms): 5,597 to 9,266 s each on 4 vCPUs (AMD EPYC, Intel Xeon).", "r²SCAN+rVV10 relaxation in VASP, 6 runs (101 atoms): 414 to 1,447 s each on 16 vCPUs (AMD EPYC).", "r²SCAN response to a field in VASP, 4 runs (101 atoms): 1,700 to 3,010 s each on 16 vCPUs (AMD EPYC).", "r²SCAN+rVV10 force constants in VASP, 4 runs (101 atoms): 809 to 1,157 s each on 16 vCPUs (AMD EPYC, Intel Xeon).", "r²SCAN+rVV10 elastic constants in VASP, 6 runs (101 atoms): 821 to 1,356 s each on 16 vCPUs (AMD EPYC, Intel Xeon).", "HSE06 levels in VASP, 4 runs (101 atoms): 262 to 534 s each on 16 vCPUs (AMD EPYC).", "r²SCAN optical spectrum in VASP, 4 runs (101 atoms): 910 to 1,420 s each on 16 vCPUs (AMD EPYC)."]}